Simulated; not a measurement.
{"formula": "NbFe4Pt5", "space_group": "P4/mmm", "property": "orbital make-up of the electronic states", "method": {"name": "r²SCAN, with Löwdin's projections of the states", "program": "our DFT code", "known_error": "In our tests on 61 crystals, our DFT code and VASP agreed within 0.05 eV on a centre and 1 point on a share nine times in ten, but another choice of orbitals often changes a share by 10 to 60% of itself, and typically moves a centre by 0.1 eV, or by 0.3 for an early metal's d and 0.7 for a metal's p."}, "notes": ["Our DFT code projects the states on free atoms' orbitals, made orthogonal by Löwdin's method, and our own script averages over energy, so counts and shares are approximate.", "A shell's centre is the mean energy of the middle 80% of its filled states, over all its element's atoms, and its marks are the means around their 10% and 90% points. Its count includes its share of the bonds, so a formally empty shell has one too.", "Energies are from the Fermi level, and states are counted down to −12 eV, or −17 for Nb 4d. A shell may have gaps between its marks, so its centre is a mean and needn't be a level. Weight in a distant band can pull a mark far out, and the centre too.", "Densities of states are of both spins, and are converged to about 5%, except beside narrow peaks and in dips. Those at the Fermi level are averaged over about 0.1 eV, so beside a steep edge they take in its tail.", "The rest of the states lies in shells that aren't named, such as most elements' outer s, or in no orbital, as between the atoms. Most metals' empty p shells aren't projected on, so their neighbours' counts and shares take in part of that weight.", "These states are calculated without spin–orbit coupling, which would split Pt 5d.", "The remaining notes are on the crystal's structure and ground state.", "r²SCAN puts the magnetic metals Cr, Fe and Co too low in energy beside many of their compounds, so one that has been made can seem unstable, most of all where that element is among its competing phases.", "r²SCAN can give a metal moments that are too large, or that the real one lacks, and can choose the wrong order."], "caution": "The crystal's structure or ground state is in some doubt; see the notes after the results.", "values": {"filled_shells": {"Nb 4d": {"electrons_per_atom": 4.2, "centre_eV": -2.76, "lower_mark_eV": -5.9, "upper_mark_eV": -0.5}, "Fe 3d": {"electrons_per_atom": 6.5, "centre_eV": -3.34, "lower_mark_eV": -5.6, "upper_mark_eV": -0.7}, "Pt 5d": {"electrons_per_atom": 9.0, "centre_eV": -3.89, "lower_mark_eV": -6.0, "upper_mark_eV": -1.6}}, "states_at_the_fermi_level_per_eV_per_atom": 0.62, "mean_states_per_eV_per_atom_in_ranges_from_the_fermi_level": {"−1.5 to 0 eV": 0.83, "−0.3 to 0 eV": 0.69, "0 to 0.3 eV": 0.53, "0 to 1.5 eV": 0.82}, "shares_at_the_fermi_level_percent": {"Fe 3d": 53, "Pt 5d": 19, "Nb 4d": 12, "the rest": 15}, "states_at_the_fermi_level_per_eV_per_atom_of_its_element": {"Nb 4d": 0.77, "Fe 3d": 0.83, "Pt 5d": 0.24}}, "structure": {"cell": {"a": 2.758, "c": 18.899}, "sites": [["Nb", "1a", 0, 0, 0], ["Fe", "2g", 0, 0, 0.2076], ["Fe", "2g", 0, 0, 0.4026], ["Pt", "1d", 0.5, 0.5, 0.5], ["Pt", "2h", 0.5, 0.5, 0.1081], ["Pt", "2h", 0.5, 0.5, 0.305]], "relaxed_in": "r²SCAN", "starting_structure": "a calculated one from the Alexandria database"}, "ground_state": {"method": "r²SCAN", "program": "our DFT code", "energy_above_hull_meV_per_atom": 34, "magnetic_order": "antiferromagnetic", "kind_of_order_is_decided_in_this_method": false}, "notes_on_the_results": {"notes": ["Within 1.5 eV of the Fermi level the density of states, per eV and atom and averaged over about 0.1 eV, is highest (1.27) at +1.15 eV. Within 1.5 eV of the Fermi level it is lowest (0.49) at +0.25 eV.", "The remaining notes are on the crystal's structure and ground state.", "The magnetic order is undecided, since the lowest states are too close to rank with confidence."]}, "run_times": {"this_property": ["Our DFT code, r²SCAN single point with density of states (20 atoms, 507 k-points, 1,728-point k-mesh for the density of states, spin-polarised): 1.7 min on 16 vCPUs (Intel Xeon)."]}}